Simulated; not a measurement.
{"formula": "Pd4SiAs", "space_group": "Pnma", "property": "plasma frequency and Fermi velocity", "method": {"name": "r²SCAN", "program": "The DFT code and BoltzTraP2 26.3.1", "known_error": "In our tests on 28 metals, its plasma frequencies missed the measured ones by 13% in the median and were mostly too high, most of all in the magnets Fe and FeSn, at 1.7 and 2.6 times the measured."}, "notes": ["BoltzTraP2 interpolated the bands from 1805 irreducible k-points. The sums over the Fermi surface are at 300 K, without spin–orbit coupling. The plasma frequency is Drude's, unscreened. All electrons are taken to have one mean free path λ, which isn't calculated. Correlations that make electrons heavier are left out."], "values": {"plasma_frequency_eV": 3.37, "rms_fermi_velocity_1e5_m_per_s": 4.26, "resistivity_times_mean_free_path_1e-16_ohm_m2": 21.1, "lowest_plasma_frequency_eV": 3.01, "highest_plasma_frequency_eV": 3.56, "resistivity_times_mean_free_path_along_best_axis_1e-16_ohm_m2": 18.6, "resistivity_times_mean_free_path_along_worst_axis_1e-16_ohm_m2": 25.4}, "structure": {"cell": {"a": 6.52, "b": 3.522, "c": 15.562}, "sites": [["Pd", "4c", 0.0077, 0.25, 0.0692], ["Pd", "4c", 0.0711, 0.25, 0.7897], ["Pd", "4c", 0.106, 0.25, 0.3467], ["Pd", "4c", 0.1373, 0.25, 0.5434], ["Si", "4c", 0.2539, 0.25, 0.9414], ["As", "4c", 0.2392, 0.25, 0.1931]], "relaxed_in": "r²SCAN", "starting_structure": "a calculated one from the Alexandria database"}, "ground_state": {"method": "r²SCAN", "program": "dft", "energy_above_hull_meV_per_atom": 0, "magnetic_order": "none"}, "notes_on_the_results": {"notes": ["The plasma frequency is 3.56 eV along a, 3.50 along c and 3.01 along b, with a root mean square of 3.37. On their own k-mesh, these sums have 0.36 states per eV and atom at the Fermi level.", "The resistivity times λ is 18.6 × 10⁻¹⁶ Ω m² along a, 20.5 along c and 25.4 along b, with a harmonic mean of 21.1."]}, "run_times": {"this_property": ["r²SCAN single point with band energies, 13 runs (24 atoms, 140 k-points): from 58 s (bands at 51 k-points) to 2.9 min (bands at 320 k-points) on 16 vCPUs (Intel Xeon), summing to 22 min.", "BoltzTraP2, band interpolation and Boltzmann transport, 5 runs (24 atoms, 8 bands): from 3 s (51 irreducible k-points) to 20 s (1,805 irreducible k-points) on 4 vCPUs (AMD EPYC), summing to 36 s.", "Together these used 5.8 vCPU-hours."]}}